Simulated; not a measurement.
{"formula": "Li2GeWO6", "space_group": "R3", "property": "effective masses", "method": {"name": "r²SCAN without spin–orbit coupling or phonons, as the bare bands' conductivity masses, averaged over each edge's carriers at 300 K", "program": "The DFT code and BoltzTraP2 26.3.1", "known_error": "We have no test on bands as narrow as its holes', whose masses depend strongly on the functional, and whose real carriers often hop as small polarons, while in our tests the electrons' masses of 12 semiconductors were 8% off HSE06's."}, "notes": ["A carrier's mass is the harmonic mean over directions.", "The distance to the next band is the least at one k-point, among the states within 0.1 eV of the edge.", "Spin–orbit coupling on its heavy atoms can change the masses markedly.", "Coordinates of k are in the reciprocal axes of the conventional cell.", "The remaining notes are on the crystal's structure and ground state.", "In a wide-gap oxide of Ti, V, Nb, Ta, Mo or W, the gap in r²SCAN is typically 0 to 15% below the measured edge of absorption, by our tests."], "values": {"electron_mass_mₑ": 1.1, "electron_masses_by_direction_mₑ": {"in the ab plane": 0.77, "along c": 9.4}, "electron_density_of_states_mass_mₑ": 1.6, "effective_density_of_conduction_states_at_300_K_per_cm3": 5.1e+19, "conduction_bottom_at": "zone-boundary point k = (0, 0, 1.5)", "distance_to_the_next_conduction_band_eV": 1.17, "hole_mass_mₑ": 3.5, "hole_masses_by_direction_mₑ": {"in the ab plane": 2.7, "along c": 7.9}, "hole_density_of_states_mass_mₑ": 9.3, "effective_density_of_valence_states_at_300_K_per_cm3": 7.2e+20, "valence_top_at": "near k = (0, 0, 0.86)", "distance_to_the_next_valence_band_eV": 0.0}, "structure": {"cell": {"a": 5.018, "c": 14.107}, "sites": [["Li", "3a", 0, 0, 0], ["Li", "3a", 0, 0, 0.2817], ["Ge", "3a", 0, 0, 0.4975], ["W", "3a", 0, 0, 0.7958], ["O", "9b", 0.0171, 0.6381, 0.0713], ["O", "9b", 0.0495, 0.3461, 0.5557]], "relaxed_in": "r²SCAN", "starting_structure": "a calculated one from the Open Quantum Materials Database"}, "ground_state": {"method": "r²SCAN", "program": "dft", "energy_above_hull_meV_per_atom": 75, "magnetic_order": "none"}, "run_times": {"this_property": ["r²SCAN single point with band energies, 2 runs (10 atoms, 98 k-points): 6 s (bands at 1 k-point) and 15 s (bands at 78 k-points) on 4 vCPUs (Intel Xeon).", "r²SCAN single point with band energies, 4 runs (10 atoms, 98 k-points): from 8 s (bands at 320 k-points) to 20 s (bands at 290 k-points) on 16 vCPUs (Intel Xeon), summing to 61 s.", "BoltzTraP2, band interpolation and Boltzmann transport (10 atoms, 4 bands, 603 irreducible k-points): 7 s on 4 vCPUs (AMD EPYC).", "Together these used 18 vCPU-minutes."]}}